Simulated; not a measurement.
{"material": "amorphous SiO₂/largely crystalline HfO₂ with an oxide layer of 75% Be and 25% Ta", "family": "dipole layers between amorphous silica and largely crystalline hafnia", "design": {"dopant": "Be", "codopant": "Ta", "share": 25}, "added_cations_1e14_per_cm2": {"Be": 5.44, "Ta": 1.81}, "method": "Learned potentials made this structure. NEP89 quenched the two films, and PET-MAD relaxed them, and then, with every mass set to 25 u, melted the middle of the stack at 5000 K, held it at 3200 K for 4.5 ps, cooled it to 1400 K in 9 ps and then to 100 K, and relaxed it. r²SCAN at 500 eV (PAW, Γ point, dipole correction) then relaxed it for up to 12 steps, towards 0.12 eV/Å. Atoms tagged 0 stayed where the potentials put them, and those tagged 2 moved as one body. The undoped stacks' and crystalline oxides' values were calculated beforehand in the DFT code, with the same PAW files. A threshold shift is the vacuum step of a blank, which is the same stack with a layer of HfO₂, less this stack's.", "check_against_measurements": "This method missed its check: for six elements, differences between mean shifts were 0.32 V off, where 0.25 was allowed and predicting no change gives 0.44. That supports a large change's direction, and not its size. The other quantities are unchecked. No measured shift was compared for Be.", "limits": "There is no silicon channel, gate metal or fixed charge, and the layer was put at the interface by hand. The potentials have no explicit long-range electrostatics. PET-MAD's energies favour large dipoles more than r²SCAN's do, so it probably exaggerates differences between layers. The slab's free faces can set its gap. The melt's height is fixed by an assumed volume for each oxide, which the added thickness mostly repeats.", "note": "This is one small glass. Its step scatters from glass to glass by 0.6 to 1.2 V, depending on the layer, so only the mean of many is a prediction. A state's shares are as the DFT code divides it among the atoms, and another division would give other shares.", "zero_of_the_shifts": "The blank only adds HfO₂ to HfO₂, which should shift nothing, yet its vacuum step lies 0.26 ± 0.05 V from that of the stack with no layer, for an unknown cause. So the zero of these shifts is unsure by about that much, and those from the blank were mostly more negative than the measured ones.", "threshold_shift_of_all_cells_V": {"mean": 0.172, "standard_error": 0.075, "cells": 128, "mean_from_the_stack_with_no_layer": 0.437}, "r2SCAN": {"vacuum_step_hafnia_less_silica_eV": -1.736, "slab_gap_eV": 3.999, "highest_filled_state_shares": {"O": 0.92, "Si": 0.02, "Hf": 0.03, "Be": 0.03, "Ta": 0.0}, "lowest_empty_state_shares": {"O": 0.39, "Si": 0.0, "Hf": 0.61, "Be": 0.0, "Ta": 0.0}, "threshold_shift_V": 0.243, "largest_force_left_eV_per_angstrom": 0.086, "dopants": {"Be": {"effective_coordination_number": 2.96, "oxygen_bond_angstrom": 1.56, "share_of_its_oxygens_on_Si": 0.69, "share_of_its_oxygens_on_Hf": 0.25}, "Ta": {"effective_coordination_number": 4.66, "oxygen_bond_angstrom": 1.918, "share_of_its_oxygens_on_Si": 0.1, "share_of_its_oxygens_on_Hf": 0.6}}, "Si_O_Si_bridges": 41, "oxygens_on_one_Si": 14, "O_O_bonds": 0}, "HSE06_on_that_structure": {"vacuum_step_hafnia_less_silica_eV": -1.862, "slab_gap_eV": 5.07}, "structure_from_the_learned_potentials": {"cell_angstrom": [10.5, 10.5, 28.0], "elements": "O Si Si O O Si Si O O Si O O Si O O O O O Si O O O O O O O O O Si O O Si O O O Si Si O O O Si O O O Si O O Si O O Si Si Si O Si O O O O Si O O Si Si Si O Si Si O O O O Hf Hf O Hf Hf O O O Hf Hf O O O O O O O O O O Hf O O O Hf Hf Hf O O O O O O Hf O Hf O O O O O O O O O Hf Hf Hf O O O Hf O O O Hf O O Hf Hf Hf O O Hf O O Hf O O Hf O Hf O O O O O O O O O Be Be Ta O Be Be O Ta Be Be", "tags": "1000101111101001001100001010101011101111000010000101110001101010001001101211121122121222121222211212211122211212112222212111111212112122221111221111111111111111111", "positions_angstrom": [[10.292, 0.02, 9.98], [2.773, 7.508, 6.072], [5.548, 6.995, 6.876], [3.584, 1.217, 7.817], [2.786, 2.136, 9.968], [3.217, 6.475, 8.582], [0.016, 4.952, 10.539], [3.147, 5.777, 12.625], [4.408, 0.076, 10.254], [4.374, 0.114, 11.885], [8.211, 2.453, 9.385], [2.497, 7.604, 7.671], [4.596, 2.822, 15.632], [8.548, 8.969, 5.914], [0.393, 4.509, 6.65], [8.597, 9.182, 11.558], [6.854, 7.806, 7.388], [10.115, 5.268, 9.013], [4.082, 1.403, 9.353], [2.843, 0.114, 12.315], [9.142, 8.653, 8.484], [6.147, 5.694, 6.114], [2.276, 0.732, 5.684], [8.913, 0.657, 7.451], [1.41, 4.177, 10.497], [10.33, 0.14, 5.307], [2.9, 3.081, 12.409], [8.212, 4.478, 7.358], [9.688, 10.461, 11.493], [4.796, 1.503, 5.534], [9.399, 4.02, 11.19], [2.027, 4.667, 6.604], [2.957, 6.805, 10.212], [9.185, 1.457, 11.693], [5.341, 2.364, 9.777], [0.05, 9.358, 8.904], [5.503, 3.972, 9.585], [5.013, 1.473, 12.599], [5.268, 9.413, 12.553], [1.905, 8.244, 12.345], [6.69, 4.342, 6.815], [7.545, 0.778, 5.19], [4.416, 7.71, 5.92], [2.776, 3.269, 6.194], [8.448, 2.727, 11.004], [5.593, 3.934, 7.957], [2.401, 5.958, 5.636], [9.656, 5.201, 7.466], [9.346, 6.672, 6.855], [7.098, 2.905, 11.847], [8.824, 0.057, 5.919], [2.748, 3.446, 10.891], [1.543, 7.44, 10.992], [0.951, 8.32, 9.778], [1.202, 10.078, 6.012], [2.55, 5.073, 8.092], [4.798, 6.534, 8.236], [0.408, 6.334, 11.314], [4.08, 4.469, 10.389], [6.364, 1.635, 5.948], [6.604, 5.049, 10.068], [6.475, 1.238, 7.53], [6.751, 6.424, 11.013], [3.366, 1.736, 6.301], [7.773, 1.135, 8.513], [0.888, 9.844, 7.602], [1.748, 9.718, 13.099], [8.456, 7.984, 7.18], [6.737, 3.186, 5.702], [5.417, 6.292, 11.986], [7.423, 10.48, 9.575], [1.851, 8.677, 5.418], [4.466, 3.053, 18.791], [4.471, 2.137, 22.384], [0.963, 6.959, 17.105], [6.392, 0.426, 17.148], [2.412, 0.434, 16.416], [2.72, 0.988, 22.808], [8.166, 9.747, 17.143], [7.218, 6.983, 18.036], [2.718, 10.054, 21.28], [6.223, 10.053, 21.279], [0.848, 9.741, 17.145], [4.47, 3.39, 20.802], [4.638, 3.947, 16.868], [6.223, 8.68, 22.749], [9.721, 8.679, 22.76], [7.981, 8.642, 20.797], [4.183, 10.117, 17.182], [2.718, 6.241, 22.809], [6.189, 9.569, 18.994], [4.471, 0.665, 20.993], [9.718, 4.799, 21.285], [7.97, 5.918, 20.989], [6.221, 0.988, 22.807], [5.796, 1.812, 15.839], [8.062, 8.541, 18.726], [4.47, 7.387, 22.381], [2.666, 5.893, 17.374], [0.962, 8.641, 20.797], [7.973, 3.392, 20.8], [9.018, 6.49, 15.858], [6.172, 4.476, 19.064], [6.063, 1.864, 18.67], [0.969, 0.668, 20.991], [2.717, 4.801, 21.287], [4.469, 5.915, 20.994], [1.078, 3.073, 18.547], [8.092, 1.703, 17.189], [6.222, 3.429, 22.755], [0.863, 4.542, 17.153], [7.972, 0.668, 20.988], [2.651, 7.32, 18.866], [7.945, 8.046, 13.873], [0.969, 3.39, 20.805], [2.716, 8.68, 22.748], [6.22, 6.24, 22.807], [7.972, 2.135, 22.382], [6.22, 4.802, 21.284], [6.205, 5.617, 17.175], [4.471, 8.64, 20.797], [4.771, 3.642, 14.193], [2.628, 9.755, 19.228], [4.486, 5.681, 13.979], [8.076, 4.536, 17.186], [2.845, 1.988, 18.391], [4.634, 6.833, 17.637], [7.972, 7.387, 22.38], [3.219, 2.033, 15.472], [9.716, 3.427, 22.758], [9.766, 0.601, 17.583], [0.977, 8.436, 18.653], [0.967, 7.388, 22.381], [2.786, 4.518, 19.033], [9.717, 6.236, 22.809], [9.72, 10.049, 21.282], [9.72, 0.984, 22.81], [0.968, 5.916, 20.993], [4.249, 8.662, 18.641], [9.683, 4.581, 19.11], [0.242, 10.167, 12.684], [7.998, 3.159, 18.641], [2.72, 3.43, 22.76], [0.969, 2.134, 22.387], [6.709, 7.814, 10.209], [7.356, 0.686, 13.485], [6.365, 6.156, 15.16], [9.703, 7.25, 18.732], [6.108, 9.593, 15.497], [0.799, 1.744, 16.906], [9.766, 9.807, 19.202], [9.821, 2.046, 18.999], [3.332, 5.964, 15.488], [6.588, 1.787, 12.682], [4.098, 2.64, 13.111], [6.706, 9.531, 13.815], [8.103, 6.436, 11.877], [7.514, 9.105, 10.193], [3.975, 5.932, 11.365], [2.036, 9.931, 14.673], [9.806, 5.792, 17.404], [7.81, 6.796, 14.94], [8.474, 7.791, 12.38]]}, "structure_after_r2SCAN": {"cell_angstrom": [10.5, 10.5, 28.0], "elements": "O Si Si O O Si Si O O Si O O Si O O O O O Si O O O O O O O O O Si O O Si O O O Si Si O O O Si O O O Si O O Si O O Si Si Si O Si O O O O Si O O Si Si Si O Si Si O O O O Hf Hf O Hf Hf O O O Hf Hf O O O O O O O O O O Hf O O O Hf Hf Hf O O O O O O Hf O Hf O O O O O O O O O Hf Hf Hf O O O Hf O O O Hf O O Hf Hf Hf O O Hf O O Hf O O Hf O Hf O O O O O O O O O Be Be Ta O Be Be O Ta Be Be", "tags": "1000101111101001001100001010101011101111000010000101110001101010001001101211121122121222121222211212211122211212112222212111111212112122221111221111111111111111111", "positions_angstrom": [[10.286, 0.02, 9.978], [2.773, 7.508, 6.072], [5.548, 6.995, 6.876], [3.584, 1.217, 7.817], [2.741, 2.132, 9.915], [3.217, 6.475, 8.582], [-0.036, 4.935, 10.541], [3.017, 5.723, 12.488], [4.327, 0.031, 10.176], [4.252, 0.053, 11.797], [8.193, 2.444, 9.397], [2.497, 7.604, 7.671], [4.378, 2.72, 15.451], [8.548, 8.969, 5.914], [0.393, 4.509, 6.65], [8.559, 9.144, 11.499], [6.854, 7.806, 7.388], [10.115, 5.268, 9.013], [4.048, 1.398, 9.339], [2.722, 0.101, 12.226], [9.142, 8.653, 8.484], [6.147, 5.694, 6.114], [2.276, 0.732, 5.684], [8.913, 0.657, 7.451], [1.353, 4.167, 10.447], [10.33, 0.14, 5.307], [2.785, 3.027, 12.342], [8.212, 4.478, 7.358], [9.641, 10.429, 11.471], [4.796, 1.503, 5.534], [9.359, 3.995, 11.203], [2.027, 4.667, 6.604], [2.937, 6.802, 10.191], [9.146, 1.422, 11.703], [5.309, 2.344, 9.778], [0.05, 9.358, 8.904], [5.464, 3.948, 9.573], [4.924, 1.401, 12.494], [5.097, 9.31, 12.435], [1.887, 8.205, 12.323], [6.69, 4.342, 6.815], [7.545, 0.778, 5.19], [4.416, 7.71, 5.92], [2.776, 3.269, 6.194], [8.408, 2.698, 11.022], [5.593, 3.934, 7.957], [2.401, 5.958, 5.636], [9.656, 5.201, 7.466], [9.346, 6.672, 6.855], [7.051, 2.847, 11.856], [8.824, 0.057, 5.919], [2.682, 3.438, 10.837], [1.514, 7.401, 10.979], [0.934, 8.306, 9.777], [1.202, 10.078, 6.012], [2.55, 5.073, 8.092], [4.798, 6.534, 8.236], [0.359, 6.319, 11.308], [4.03, 4.448, 10.345], [6.364, 1.635, 5.948], [6.565, 5.013, 10.071], [6.475, 1.238, 7.53], [6.694, 6.4, 10.983], [3.366, 1.736, 6.301], [7.773, 1.135, 8.513], [0.888, 9.844, 7.602], [1.684, 9.67, 13.052], [8.456, 7.984, 7.18], [6.737, 3.186, 5.702], [5.339, 6.27, 11.934], [7.407, 10.473, 9.562], [1.851, 8.677, 5.418], [4.207, 2.927, 18.573], [4.194, 2.002, 22.15], [0.721, 6.871, 16.882], [6.127, 0.298, 16.945], [2.204, 0.404, 16.349], [2.443, 0.853, 22.574], [7.912, 9.632, 16.908], [7.04, 6.862, 17.753], [2.44, 9.919, 21.046], [5.946, 9.917, 21.045], [0.597, 9.672, 16.922], [4.193, 3.254, 20.568], [4.429, 3.827, 16.686], [5.946, 8.545, 22.515], [9.444, 8.544, 22.526], [7.704, 8.506, 20.563], [3.997, 10.068, 17.038], [2.441, 6.106, 22.575], [5.947, 9.431, 18.786], [4.194, 0.53, 20.759], [9.441, 4.664, 21.051], [7.693, 5.782, 20.755], [5.944, 0.852, 22.573], [5.554, 1.676, 15.63], [7.81, 8.432, 18.492], [4.193, 7.252, 22.146], [2.406, 5.804, 17.182], [0.685, 8.506, 20.563], [7.696, 3.256, 20.566], [8.829, 6.34, 15.608], [5.905, 4.365, 18.854], [5.799, 1.743, 18.47], [0.692, 0.533, 20.757], [2.44, 4.665, 21.053], [4.192, 5.779, 20.76], [0.783, 2.985, 18.32], [7.821, 1.6, 16.97], [5.945, 3.294, 22.521], [0.61, 4.455, 16.928], [7.695, 0.533, 20.754], [2.39, 7.222, 18.655], [7.792, 7.98, 13.771], [0.692, 3.255, 20.57], [2.439, 8.545, 22.514], [5.943, 6.104, 22.573], [7.695, 2.0, 22.148], [5.943, 4.666, 21.05], [5.953, 5.508, 16.978], [4.194, 8.504, 20.563], [4.638, 3.563, 14.054], [2.354, 9.657, 18.974], [4.336, 5.605, 13.848], [7.808, 4.416, 16.977], [2.578, 1.87, 18.159], [4.414, 6.734, 17.5], [7.695, 7.252, 22.146], [2.986, 1.963, 15.301], [9.439, 3.292, 22.524], [9.501, 0.509, 17.343], [0.712, 8.34, 18.408], [0.69, 7.253, 22.147], [2.516, 4.393, 18.809], [9.44, 6.1, 22.575], [9.443, 9.914, 21.048], [9.443, 0.849, 22.576], [0.691, 5.781, 20.759], [3.999, 8.554, 18.437], [9.437, 4.451, 18.876], [0.164, 10.092, 12.676], [7.721, 3.032, 18.413], [2.443, 3.295, 22.526], [0.692, 1.999, 22.152], [6.669, 7.797, 10.188], [7.227, 0.57, 13.428], [6.167, 6.077, 14.981], [9.458, 7.142, 18.511], [5.831, 9.429, 15.333], [0.526, 1.686, 16.703], [9.498, 9.696, 18.961], [9.542, 1.927, 18.782], [3.171, 5.875, 15.35], [6.499, 1.709, 12.643], [3.998, 2.56, 12.982], [6.526, 9.425, 13.692], [8.056, 6.392, 11.828], [7.483, 9.086, 10.156], [3.913, 5.907, 11.284], [1.997, 9.843, 14.612], [9.549, 5.69, 17.182], [7.61, 6.685, 14.739], [8.414, 7.76, 12.315]]}, "run_times": ["melt and quench of 2 cells with the learned potential PET-MAD, 64 runs (163 atoms): 3,108 to 7,064 s each on 4 vCPUs (AMD EPYC).", "r²SCAN relaxation, 128 runs (163 atoms): 104 to 1,560 s each on 16 vCPUs (AMD EPYC, Intel Xeon).", "HSE06 single point, 4 runs (163 atoms): 369 to 661 s each on 16 vCPUs (AMD EPYC, Intel Xeon)."]}